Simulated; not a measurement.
{"formula": "OsB2", "space_group": "Pmmn", "property": "relaxed structure and ground state", "method": {"name": "PBE", "program": "dft", "in_general": "The crystal is relaxed with density functional theory in a plane-wave PAW code, using PBE, a GGA functional, with spin. DFT starts from a learned potential's guess (PET-MAD or PET-OMat) where that lies near the starting structure, and from the starting structure too where the guess goes far. A few collinear magnetic orders are tried wherever a moment survives, and the relaxation keeps the starting symmetry unless such an order lowers it. All this is at 0 K, for perfectly ordered crystals, without zero-point energy, spin–orbit coupling, a Hubbard U or long-range dispersion forces."}, "values": {"volume_Å3_per_atom": 9.24, "density_g_per_cm3": 12.7, "formation_energy_eV_per_atom": -0.21, "band_gap_eV": 0.0, "magnetic_order": "none"}, "structure": {"origin_choice": 2, "cell": {"a": 2.885, "b": 4.695, "c": 4.09}, "sites": [["Os", "2a", 0.25, 0.25, 0.1548], ["B", "4e", 0.25, 0.056, 0.6377]], "relaxed_in": "PBE", "starting_structure": "a measured one from the Crystallography Open Database", "before_relaxation": {"space_group": "Pmmn", "origin_choice": 2, "cell": {"a": 2.872, "b": 4.684, "c": 4.076}, "sites": [["Os", "2a", 0.25, 0.25, 0.1535], ["B", "4e", 0.25, 0.058, 0.632]]}}, "measured": ["Measured at an unlisted temperature: a = 2.872 Å, b = 4.684 Å and c = 4.076 Å (Acta Chemica Scandinavica, 1963; COD 1510804). The relaxed volume is 1.0% larger. In the measured cell, the relaxed fractional coordinates put every atom within 0.03 Å of its measured place."], "notes_on_the_results": {"notes": ["Relaxed OsB₂: space group Pmmn, 6 atoms in the primitive cell, 9.24 Å³ per atom, 12.70 g/cm³", "Neighbours: Os has 8 B (2 at 2.18, 4 at 2.21 and 2 at 2.30 Å) and 6 Os (2 at 2.89 and 4 at 3.03 Å). B has 3 B (1 at 1.82 and 2 at 1.90 Å) and 4 Os (1 at 2.18, 2 at 2.21 and 1 at 2.30 Å).", "Formation energy: −0.210 eV per atom, from hcp Os (space group P6_3/mmc) and α-rhombohedral B (space group R-3m).", "Magnetism: no moments. No lower state came from starting with parallel spins.", "Band gap (PBE): none, so it is a metal. The density of states at the Fermi level, averaged over about 0.1 eV, is 0.21 per eV per atom."]}, "run_times": {"this_calculation": ["PBE single point, 5 runs (6 atoms): from 3 s (160 k-points, spin-polarised) to 6 s (1,584 k-points) on 4 vCPUs (AMD EPYC), summing to 23 s.", "PBE relaxation (6 atoms, 672 k-points, 6 steps): 7 s on 4 vCPUs (AMD EPYC).", "PBE relaxation (6 atoms, 1,584 k-points, 4 steps): 4 s on 16 vCPUs (AMD EPYC).", "PBE single point with band energies (6 atoms, 756 k-points, bands at 584 k-points): 6 s on 4 vCPUs (AMD EPYC).", "Together these used 3.5 vCPU-minutes."]}}